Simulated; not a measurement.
{"formula": "TaFe2Al5", "space_group": "I4/mmm", "property": "magnetic ground state among collinear orders", "method": {"name": "r²SCAN", "program": "dft", "known_error": "On metals of V to Ni other than oxides and halides in our tests, it told rightly whether a magnet has a net moment or is an antiferromagnet in 82 of 96, made strong magnets' net moments 14% too large on average, and gave moments to 13 of 22 that have no magnetic order. Its competing phases and elements may have used any of our builds. Put on one zero, their energies agreed within 0.13 meV per atom in nine of ten, but about one magnetic run in fifty ended in another state."}, "notes": ["The moments are spins alone, and a site's is that within a sphere whose radius is about 0.4 of its atom's shortest bond.", "The values with spin–orbit coupling rest on a further run, with no atom moved and the spins started along c. All the others leave it out.", "r²SCAN puts the magnetic metals Cr, Fe and Co too low in energy beside many of their compounds, so one that has been made can seem unstable, most of all where that element is among its competing phases.", "Plain r²SCAN's moments in the antiferromagnetic metals that we tested were about right where the measured ones are large, but 1 to 2 μB too high where those are about 2 μB or less. Plain r²SCAN also gives moments, small or large, to many metals that have no magnetic order."], "caution": "Some of these results are doubtful; see the notes after them.", "structure": {"cell": {"a": 3.885, "c": 14.912}, "sites": [["Ta", "2a", 0, 0, 0], ["Fe", "4e", 0, 0, 0.247], ["Al", "2b", 0, 0, 0.5], ["Al", "8g", 0, 0.5, 0.1403]], "relaxed_in": "r²SCAN", "starting_structure": "a calculated one from the Alexandria database"}, "values": {"magnetic_order": "antiferromagnetic", "kind_of_order_is_decided_in_this_method": false, "net_moment_μB_per_formula_unit": 0.0, "site_moments_μB": {"Ta": [0.07, -0.07], "Fe": [2.12, -2.12]}, "with_spin_orbit": {"sizes_of_spin_moments_μB": {"Fe": 2.13}}, "without_it_on_the_same_k_points": {"sizes_of_spin_moments_μB": {"Fe": 2.13}}, "list_of_orders": [{"order": "the ground state's order (spins opposed in half of the Fe–Fe pairs at 2.75 Å, all at 3.88 Å and none at 7.27 Å)", "energy_meV_per_magnetic_atom": -25}, {"order": "spins opposed in all of the Fe–Fe pairs at 2.75 Å, none at 3.88 Å and none at 7.27 Å", "energy_meV_per_magnetic_atom": -24}, {"order": "spins opposed in all of the Fe–Fe pairs at 2.75 Å, none at 3.88 Å and all at 7.27 Å", "energy_meV_per_magnetic_atom": -21}, {"order": "spins opposed in half of the Fe–Fe pairs at 2.75 Å, half at 3.88 Å and none at 7.27 Å", "energy_meV_per_magnetic_atom": -17.7}, {"order": "parallel spins (1.6 μB on Fe)", "energy_meV_per_magnetic_atom": 0}]}, "ground_state": {"method": "r²SCAN", "program": "dft", "energy_above_hull_meV_per_atom": 60}, "notes_on_the_results": {"notes": ["By their coarse meshes of k-points, the list's energies can be several meV off.", "The magnetic order is undecided, since the lowest states are too close to rank with confidence. One of them has a net moment of 4.2 μB per formula unit, and the values are for another. Spins are opposed in half of the Fe–Fe pairs at 2.75 Å and in all at 3.89 Å. The spins form alternating (110) layers, 2.7 Å apart.", "This is the lowest state found from 18 collinear starts. The list's distances and energies, per Fe, are from rougher runs with fewer k-points, on the structure relaxed from parallel spins. With the two compared states relaxed and with the full k-points, this state lies 2.6 meV per Fe below parallel spins. The list leaves out further states, from −16.3 up.", "In its magnetic order, a distortion strains the crystal by up to 1.2%, which is averaged out in the structure that is given.", "The list's differences are far larger than the final runs', so its states probably have other fillings of the orbitals, and those differences aren't couplings of the spins."]}}